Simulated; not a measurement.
{"formula": "Rb2KMn2F7", "space_group": "I4/mmm", "property": "relaxed structure and formation energy", "method": {"name": "r²SCAN+U (U = 1.7 eV on Mn)", "program": "dft", "known_error": "On oxides and halides with a U in our tests, it missed measured formation enthalpies by 0.03 eV per atom and volumes by 1% on average. Its competing phases and elements may have used any of our builds. Put on one zero, their energies agreed within 0.13 meV per atom in nine of ten, but about one magnetic run in fifty ended in another state."}, "notes": ["A learned potential took the relaxation's first steps, and DFT finished it. No distortion of lower symmetry was looked for, except any that an order of spins or orbitals brings, so the crystal may be unstable against one.", "The hull is built from a list of measured and predicted phases of these elements, in the same method. Most of those were relaxed by a learned potential and then loosely by DFT, which in a few left the potential's cell as it was.", "The energies of the metals with a U, and of O₂, F₂ and Cl₂, each have a shift that is fitted to measured formation enthalpies.", "In our tests on fluorides of Cr and Co, the method favoured the metal's higher valence by about 0.2 eV per metal atom, which bears on the energy above the hull.", "A label such as F1 counts that element's sites, in the structure's order.", "The formation energy is relative to bcc Rb, bcc K, Mn's fitted energy and F₂'s fitted energy.", "Our list of phases has no other structure of this formula, so none was compared.", "Its gap is called direct or indirect in the zone of the magnetic cell, which is twice as large as the crystal's primitive cell and folds its bands.", "In our tests on five chlorides and bromides, the gap in r²SCAN with a U was up to 1.5 eV too narrow. We have tested no fluoride, whose gap may be several eV too narrow.", "r²SCAN+U can choose the wrong magnetic order, or give one to a crystal that really has none."], "structure": {"cell": {"a": 4.219, "c": 22.184}, "sites": [["Rb", "4e", 0, 0, 0.1846], ["K", "2a", 0, 0, 0], ["Mn", "4e", 0, 0, 0.4052], ["F", "2b", 0, 0, 0.5], ["F", "4e", 0, 0, 0.3102], ["F", "8g", 0, 0.5, 0.0924]], "relaxed_in": "r²SCAN+U (U = 1.7 eV on Mn)", "before_relaxation": {"source": "a calculated one from the Alexandria database", "space_group": "I4/mmm", "cell": {"a": 4.285, "c": 22.546}, "sites": [["Rb", "4e", 0, 0, 0.1851], ["K", "2a", 0, 0, 0], ["Mn", "4e", 0, 0, 0.4052], ["F", "2b", 0, 0, 0.5], ["F", "4e", 0, 0, 0.3102], ["F", "8g", 0, 0.5, 0.0928]]}}, "values": {"formation_energy_eV_per_atom": -3.019, "energy_above_hull_meV_per_atom": 6, "band_gap_eV": 3.99, "gap_is_direct": false, "least_direct_gap_eV": 4.03, "density_g_per_cm3": 3.81, "volume_Å3_per_atom": 16.46, "magnetic_order": "antiferromagnetic", "kind_of_order_is_decided_in_this_method": true, "net_moment_μB_per_formula_unit": 0.0, "dimensions_of_bonding": 3, "is_polar": false, "nearest_neighbours_Å": {"Mn–F": 2.1, "Rb–F": 2.79, "K–F": 2.94}, "neighbours": {"Rb": "9 F (1 at 2.79, 4 at 2.94 and 4 at 2.99 Å)", "K": "12 F (8 at 2.94 and 4 at 2.98 Å) [KF₁₂ cuboctahedron]", "Mn": "6 F (1 at 2.10 and 5 at 2.11 Å) [MnF₆ octahedron]", "F1": "2 Mn at 2.10 Å (180° apart) and 4 K at 2.98 Å", "F2": "1 Mn at 2.11 Å and 5 Rb (1 at 2.79 and 4 at 2.99 Å)", "F3": "2 Mn at 2.11 Å (177° apart), 2 Rb at 2.94 Å and 2 K at 2.94 Å"}, "shortest_distances_of_other_pairs_Å": {"Rb–Mn": 3.59, "K–Mn": 3.65}, "lowest_mixture_of_other_formulas": [{"formula": "RbMnF3", "space_group": "Pm-3m", "share_of_atoms": 0.833, "formation_energy_eV_per_atom": -3.043, "structure_is_from": "the Materials Project"}, {"formula": "KF", "space_group": "Fm-3m", "share_of_atoms": 0.167, "formation_energy_eV_per_atom": -2.939, "structure_is_from": "the Materials Project"}], "energy_above_that_mixture_meV_per_atom": 6}, "notes_on_the_results": {"notes": ["Through its 6 F, Mn shares corners with 5 Mn (Mn–F–Mn 177 to 180°). That count leaves out Rb and K.", "The relaxed crystal is itself among the listed phases, one from Alexandria.", "Occupations of the d shells' natural orbitals, out of 1 for each spin, with U = 1.7 eV on Mn: Mn, majority 1.00 × 3, 0.99 × 2 and minority 0.08, 0.07, 0.03 × 3."]}, "run_times": {"relaxation_and_ground_state": ["The learned potential PET-OMat, first guess at the structure, which DFT may not use (12 atoms): 8 s on 4 vCPUs (Intel Xeon).", "r²SCAN+U single point, 11 runs (spin-polarised): from 7 s (12 atoms, 49 k-points, light settings) to 22 s (24 atoms, 32 k-points, light settings) on 4 vCPUs (Intel Xeon), summing to 2.2 min.", "r²SCAN+U single point, 3 runs (24 atoms, spin-polarised): from 4 s (36 k-points, light settings) to 9 s (100 k-points) on 16 vCPUs (AMD EPYC), summing to 21 s.", "r²SCAN+U relaxation (12 atoms, 49 k-points, spin-polarised, 6 steps): 14 s on 4 vCPUs (Intel Xeon).", "r²SCAN+U single point with band energies, 2 runs (24 atoms, 100 k-points, spin-polarised): 13 s (bands at 30 k-points) and 23 s (bands at 49 k-points) on 16 vCPUs (AMD EPYC).", "Together these used 26 vCPU-minutes."]}}